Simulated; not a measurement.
{"formula": "PbCd2Ni6Te3O18", "space_group": "P6_3/m", "property": "effective masses", "method": {"name": "r²SCAN+U without spin–orbit coupling or phonons, as the bare bands' conductivity masses, averaged over each edge's carriers at 300 K", "program": "The DFT code and BoltzTraP2 26.3.1"}, "notes": ["A carrier's mass is the harmonic mean over directions.", "The distance to the next band is the least at one k-point, among the states within 0.1 eV of the edge.", "The moments are held in their order, which a real crystal may have lost at 300 K. Another order, even of nearly the same energy, can halve or double a heavy mass.", "These masses can depend strongly on the U, and with the same U two codes differed by a quarter in one of our tests. Real carriers in such a crystal may hop as small polarons, which are left out.", "The remaining notes are on the crystal's structure and ground state.", "In our tests on oxides of divalent Mn or Ni, the gap in r²SCAN with a U was mostly too narrow, by up to 1.8 eV.", "r²SCAN+U can choose the wrong magnetic order, or give one to a crystal that really has none."], "caution": "Some of these results are doubtful; see the notes after them.", "structure": {"cell": {"a": 9.387, "c": 8.925}, "sites": [["Pb", "2b", 0, 0, 0], ["Cd", "4f", "1/3", "2/3", 0.064], ["Ni", "12i", 0.0094, 0.3585, 0.0887], ["Te", "6h", 0.3598, 0.3364, 0.25], ["O", "6h", 0.1283, 0.5485, 0.25], ["O", "6h", 0.2941, 0.1083, 0.25], ["O", "12i", 0.1015, 0.7963, 0.0919], ["O", "12i", 0.1237, 0.5174, 0.5894]], "relaxed_in": "r²SCAN+U (U = 2.4 eV on Ni)", "starting_structure": "a calculated one from the Materials Project"}, "values": {"electron_mass_mₑ": 0.65, "electron_masses_by_direction_mₑ": {"in the ab plane": 0.87, "along c": 0.44}, "electron_density_of_states_mass_mₑ": 0.67, "effective_density_of_conduction_states_at_300_K_per_cm3": 1.4e+19, "conduction_bottom_at": "Γ", "distance_to_the_next_conduction_band_of_its_spin_eV": 0.75, "hole_mass_mₑ": 11, "hole_masses_by_direction_mₑ": {"in the ab plane": 36, "along c": 4.6}, "hole_density_of_states_mass_mₑ": 14, "effective_density_of_valence_states_at_300_K_per_cm3": 1.4e+21, "valence_top_at": "K", "distance_to_the_next_valence_band_of_its_spin_eV": 0.0}, "ground_state": {"method": "r²SCAN+U", "program": "dft", "energy_above_hull_meV_per_atom": 0, "magnetic_order": "antiferromagnetic"}, "notes_on_the_results": {"on_the_method": {"known_error": "We have no test on magnets or on bands as narrow as its holes', whose masses depend strongly on the functional and the U, and whose real carriers often hop as small polarons."}}, "run_times": {"this_property": ["r²SCAN+U single point with band energies, 7 runs (60 atoms, 80 k-points, spin-polarised): from 2.8 min (bands at 15 k-points) to 17 min (bands at 160 k-points) on 16 vCPUs, summing to 74 min.", "BoltzTraP2, band interpolation and Boltzmann transport (60 atoms, 28 bands, 188 irreducible k-points): 7 s on 4 vCPUs (Intel Xeon).", "Together these used 20 vCPU-hours."]}}